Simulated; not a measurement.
{"formula": "Sc5Co2Al4", "space_group": "Pbam", "property": "relaxed structure and formation energy", "method": {"name": "r²SCAN", "program": "dft", "known_error": "On magnetic metals in our tests, it missed measured formation enthalpies by 0.08 eV per atom and volumes by 2% on average. Its competing phases and elements may have used any of our builds. Put on one zero, their energies agreed within 0.13 meV per atom in nine of ten, but about one magnetic run in fifty ended in another state."}, "notes": ["A learned potential took the relaxation's first steps, and DFT finished it. No distortion of lower symmetry was looked for, except any that an order of spins or orbitals brings, so the crystal may be unstable against one.", "The hull is built from a list of measured and predicted phases of these elements, in the same method. Most of those were relaxed by a learned potential and then loosely by DFT, which in a few left the potential's cell as it was.", "In our tests the cohesive energies of 22 transition metals missed by 0.4 eV per atom on average, and a compound carries its elements' errors in proportion.", "The states at the Fermi level are averaged over about 0.1 eV.", "A label such as Sc1 counts that element's sites, in the structure's order.", "The formation energy is relative to hcp Sc (ferromagnetic in r²SCAN, unlike the real metal; the moments lower that metal by about 40 meV per Sc atom), ferromagnetic fcc Co (lower in r²SCAN than its usual form) and fcc Al.", "Our list of phases has no other structure of this formula, so none was compared.", "r²SCAN puts the magnetic metals Cr, Fe and Co too low in energy beside many of their compounds, so one that has been made can seem unstable, most of all where that element is among its competing phases. In our tests, the formation energies of CoSb, Co₂P, Zr₂Co, HfCo₂, FeGe, FeSi and Cr₃Si lay about 0.1 to 0.2 eV per atom above measured ones, but those of Pt's alloys with Cr or Fe (CrPt₃, FePt, FePt₃ and Fe₃Pt) lay about as far below.", "r²SCAN can give a metal moments that are too large, or that the real one lacks, and can choose the wrong order."], "structure": {"cell": {"a": 7.307, "b": 16.67, "c": 3.206}, "sites": [["Sc", "2a", 0, 0, 0], ["Sc", "4g", 0.1221, 0.4165, 0], ["Sc", "4g", 0.2462, 0.2225, 0], ["Co", "4h", 0.0238, 0.3064, 0.5], ["Al", "4h", 0.067, 0.8478, 0.5], ["Al", "4h", 0.2077, 0.5743, 0.5]], "relaxed_in": "r²SCAN", "before_relaxation": {"source": "a guess, made by putting other elements into another crystal's structure, and relaxing or resizing it with learned potentials", "space_group": "Pbam", "cell": {"a": 7.305, "b": 16.667, "c": 3.209}, "sites": [["Sc", "2a", 0, 0, 0], ["Sc", "4g", 0.1211, 0.4164, 0], ["Sc", "4g", 0.2449, 0.2206, 0], ["Co", "4h", 0.0253, 0.3045, 0.5], ["Al", "4h", 0.0716, 0.8483, 0.5], ["Al", "4h", 0.206, 0.572, 0.5]]}}, "values": {"formation_energy_eV_per_atom": -0.461, "energy_above_hull_meV_per_atom": 10, "cohesive_energy_eV_per_atom": 4.46, "band_gap_eV": 0.0, "states_at_fermi_level_per_eV_per_atom": 0.46, "unenhanced_sommerfeld_coefficient_mJ_per_K2_per_mol_of_atoms": 1.08, "density_g_per_cm3": 3.83, "volume_Å3_per_atom": 17.75, "magnetic_order": "antiferromagnetic", "kind_of_order_is_decided_in_this_method": true, "net_moment_μB_per_formula_unit": 0.0, "dimensions_of_bonding": 3, "is_polar": false, "nearest_neighbours_Å": {"Sc–Co": 2.54, "Co–Al": 2.61, "Sc–Al": 2.9}, "neighbours": {"Sc1": "8 Al (4 at 2.94 and 4 at 3.04 Å) and 4 Sc (2 at 3.09 and 2 at 3.21 Å) [cuboctahedron]", "Sc2": "2 Co at 2.54 Å (78° apart), 6 Al (2 at 2.90, 2 at 3.01 and 2 at 3.14 Å) and 5 Sc at 3.09 to 3.36 Å", "Sc3": "4 Co (2 at 2.63 and 2 at 2.68 Å), 6 Al (4 at 2.96 and 2 at 3.03 Å) and 3 Sc (2 at 3.21 and 1 at 3.36 Å)", "Co": "6 Sc (2 at 2.54, 2 at 2.63 and 2 at 2.68 Å) and 3 Al (1 at 2.61, 1 at 2.65 and 1 at 3.07 Å)", "Al1": "2 Co at 2.65 and 3.07 Å, 3 Al (1 at 2.93 and 2 at 3.21 Å) and 8 Sc at 2.96 to 3.04 Å", "Al2": "1 Co at 2.61 Å, 8 Sc at 2.90 to 3.14 Å and 3 Al (1 at 2.93 and 2 at 3.21 Å) [anticuboctahedron]"}, "shortest_distances_of_other_pairs_Å": {"Co–Co": 3.21}, "lowest_mixture_of_other_formulas": [{"formula": "Sc11Co4Al9", "space_group": "Cmmm", "share_of_atoms": 0.727, "formation_energy_eV_per_atom": -0.472, "structure_is_from": "Alexandria"}, {"formula": "Sc2CoAl", "space_group": "P4/mmm", "share_of_atoms": 0.182, "formation_energy_eV_per_atom": -0.435, "structure_is_from": "Alexandria"}, {"formula": "Sc2CoAl3", "space_group": "P6_3/mmc", "share_of_atoms": 0.091, "formation_energy_eV_per_atom": -0.536, "structure_is_by_analogy": true}], "energy_above_that_mixture_meV_per_atom": 10}, "notes_on_the_results": {"notes": ["The relaxed crystal is itself among the listed phases, one built by analogy with a form of Sc₅Co₂In₄."]}, "run_times": {"relaxation_and_ground_state": ["The learned potential PET-OMat, first guess at the structure, which DFT may not use (22 atoms): 11 s on 4 vCPUs (AMD EPYC).", "r²SCAN single point (22 atoms, 24 k-points, spin-polarised): 25 s on 4 vCPUs (AMD EPYC).", "r²SCAN single point, 13 runs: from 9 s (22 atoms, 120 k-points, light settings) to 80 s (22 atoms, 220 k-points, spin-polarised) on 16 vCPUs (AMD EPYC), summing to 7.5 min.", "r²SCAN relaxation, 2 runs (22 atoms, spin-polarised): 54 s (108 k-points, 5 steps) and 82 s (220 k-points, 4 steps) on 16 vCPUs (AMD EPYC).", "r²SCAN single point, 6 runs (44 atoms, spin-polarised, light settings): from 2.1 min (60 k-points) to 19 min (72 k-points) on 16 vCPUs (AMD EPYC), summing to 52 min.", "r²SCAN single point with band energies (22 atoms, 220 k-points, bands at 188 k-points, spin-polarised): 66 s on 16 vCPUs (AMD EPYC).", "Together these used 17 vCPU-hours."]}}